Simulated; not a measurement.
{"material": "CaAg on GaSb(001)", "family": "metallic compounds on III–V and II–VI semiconductors", "design": {"semiconductor": "GaSb", "face": "(001)", "contact": "CaAg"}, "name": "CaAg on GaSb(001)", "semiconductor": "GaSb", "semiconductor_face": "(001)", "contact": "CaAg", "contact_structure": "relaxed from COD 1509163", "contact_space_group": "Cmcm", "spin": "none, so any magnetic order is left out", "terminating_element": null, "segregated_element": null, "method": "Periodic cells of alternating semiconductor and contact, each with two interfaces and its own orientation of the contact, which takes the strain. The learned potential PET-MAD chose each cell's endings and arrangement. Our DFT code then relaxed all but the semiconductor's middle in r²SCAN (PAW, 480 eV). A barrier joins r²SCAN's Fermi level to the bulk's HSE06 band edges through the electrostatic potential in that middle, with spin–orbit coupling in the valence edge. It and the interface energy are means of the cell's two interfaces. The interface energy is against the bulk semiconductor and the strained contact, whose strain energy is the learned potential's, at the chemical potentials given, which are in the middle of any range that is left free, and against the pure element for any added atoms. That with no reservoir has each cell at the potentials that favour it least, of those that the two crystals allow. A relaxation has settled once its forces are under 0.12 eV/Å and the next step promises under 0.03 eV, or once they are under 0.35 eV/Å and two steps have gained under 0.03 eV.", "check_against_measurements": {"summary": "This method failed its comparison with measurements on such contacts. Against 47 published barriers of cleanly laid contacts on III–V crystals, nearly all pure metals and two on an antimony-covered face, it was 0.30 eV off (root mean square), and 0.19 eV too low on average. The difference between two contacts on one crystal was 0.22 eV off, which is worse than the 0.17 eV of predicting none, though the difference between two semiconductors under one metal did beat that. These compounds, the ordered alloys and interface energies are unchecked. So these values are this method's, and aren't known to be a real contact's.", "properties": {}}, "notes": ["every interface is clean and at 0 K; the search lets the outer 3 to 4 Å of each crystal mix, which for a reactive metal can take up most or all of the contact, as that may be only 11 Å thick", "the search is short and can miss the lowest arrangement, and the barriers have no image lowering or band bending", "the k-mesh is shifted to leave out the zone's centre, so states at a band's very edge aren't sampled; a negative barrier means that the Fermi level lies in the band, and its size is rough", "VASP supplied the band edges' small steps from the k-mesh to the true extrema, and the spin–orbit shift"], "caution": "Some of these results are doubtful; see the notes after them.", "electron_barrier_eV": 0.2, "hole_barrier_eV": 0.33, "hse06_band_gap_eV": 0.54, "interface_energy_J_per_m2": -1.37, "interface_energy_with_no_reservoir_J_per_m2": -0.91, "values_are": "means over the cells", "cells_without_a_result": 0, "barrier_standard_error_eV": 0.3, "barrier_standard_error_is": "from the difference between a cell's two interfaces", "chemical_potentials_against_the_elements_eV": {"Ga": -0.23, "Sb": -0.23, "Ca": -0.31, "Ag": -0.31}, "cells": [{"contact_face": "(010)", "contact_strains_percent": [5.6, -6.1], "area_angstrom2": 37.6, "formula": "Ag8Ca15Ga15Sb15", "electron_barrier_eV": 0.2, "hole_barrier_eV": 0.33, "interface_energy_J_per_m2": -1.37, "rough_electron_barriers_at_the_semiconductors_upper_and_lower_faces_from_the_field_in_its_middle_eV": [-0.1, 0.5], "k_mesh": [4, 4, 1], "largest_force_eV_per_angstrom": 0.092, "relaxation_settled": true, "thickest_mixed_layer_angstrom": 3.8, "contact_atoms": 23, "contact_atoms_over_3.6_angstrom_from_the_semiconductors": 10, "structure_from_the_learned_potential": {"lattice_angstrom": [[4.336, 4.336, 0.0], [-4.336, 4.336, 0.0], [-1.707, -1.725, 39.326]], "species": ["Ag", "Ag", "Ca", "Ca", "Ca", "Ca", "Sb", "Sb", "Ca", "Ca", "Ga", "Ga", "Sb", "Sb", "Ga", "Ga", "Sb", "Sb", "Ga", "Ga", "Sb", "Sb", "Ga", "Ga", "Sb", "Sb", "Ga", "Ga", "Sb", "Sb", "Ga", "Ga", "Sb", "Sb", "Ca", "Ca", "Ga", "Ca", "Sb", "Ga", "Ga", "Ca", "Ca", "Ag", "Ag", "Ag", "Ag", "Ca", "Ca", "Ca", "Ca", "Ag", "Ag"], "cartesian_positions_angstrom": [[0.036, 6.52, -16.239], [0.033, 2.18, -16.24], [2.202, 4.349, -15.408], [-2.133, 4.349, -15.391], [0.035, 2.177, -12.922], [0.035, 6.516, -12.922], [2.201, 4.346, -12.256], [-2.13, 4.346, -12.187], [-2.138, 2.263, -9.698], [-2.138, 6.42, -9.7], [0.422, 4.338, -8.632], [3.997, 4.337, -8.644], [0.002, 2.173, -6.951], [0.001, 6.502, -6.95], [-2.168, 2.168, -5.366], [2.168, 2.168, -5.366], [-2.168, 4.336, -3.833], [2.168, 4.336, -3.833], [0.0, 0.0, -2.3], [0.0, 4.336, -2.3], [0.0, 2.168, -0.766], [0.0, 6.504, -0.766], [-2.168, 2.168, 0.766], [2.168, 2.168, 0.766], [-2.168, 4.336, 2.3], [2.168, 4.336, 2.3], [0.0, 0.0, 3.833], [0.0, 4.336, 3.833], [0.0, 2.168, 5.366], [0.0, 6.504, 5.366], [-2.173, 2.184, 6.908], [2.175, 2.152, 6.89], [-2.036, 4.392, 8.532], [2.134, 4.274, 8.622], [-0.022, 2.019, 9.366], [0.159, 6.674, 9.47], [-1.727, 5.571, 11.533], [1.392, 4.068, 11.934], [-1.754, 2.741, 12.048], [0.38, 1.058, 12.795], [-0.118, 7.067, 13.142], [-1.598, 4.65, 14.733], [2.754, 4.997, 15.032], [0.772, 2.594, 15.317], [0.391, 6.94, 15.738], [0.552, 0.554, 17.366], [0.492, 4.629, 17.311], [-1.723, 2.622, 18.162], [2.72, 2.612, 18.125], [0.501, 0.49, 20.606], [0.5, 4.759, 20.59], [-1.705, 2.625, 21.349], [2.704, 2.625, 21.342]]}, "structure_relaxed_in_r2scan": {"lattice_angstrom": [[4.336, 4.336, 0.0], [-4.336, 4.336, 0.0], [-1.689, -1.701, 39.29]], "species": ["Ag", "Ag", "Ca", "Ca", "Ca", "Ca", "Sb", "Sb", "Ca", "Ca", "Ga", "Ga", "Sb", "Sb", "Ga", "Ga", "Sb", "Sb", "Ga", "Ga", "Sb", "Sb", "Ga", "Ga", "Sb", "Sb", "Ga", "Ga", "Sb", "Sb", "Ga", "Ga", "Sb", "Sb", "Ca", "Ca", "Ga", "Ca", "Sb", "Ga", "Ga", "Ca", "Ca", "Ag", "Ag", "Ag", "Ag", "Ca", "Ca", "Ca", "Ca", "Ag", "Ag"], "cartesian_positions_angstrom": [[0.043, 6.534, -16.234], [0.02, 2.188, -16.225], [2.201, 4.352, -15.382], [-2.139, 4.362, -15.356], [0.019, 2.173, -12.873], [0.021, 6.508, -12.869], [2.189, 4.338, -12.259], [-2.146, 4.34, -12.17], [-2.152, 2.268, -9.712], [-2.152, 6.411, -9.712], [0.515, 4.338, -8.559], [3.834, 4.337, -8.552], [0.002, 2.172, -6.943], [0.002, 6.502, -6.943], [-2.168, 2.168, -5.366], [2.168, 2.168, -5.366], [-2.168, 4.336, -3.833], [2.168, 4.336, -3.833], [0.0, 0.0, -2.3], [0.0, 4.336, -2.3], [0.0, 2.168, -0.766], [0.0, 6.504, -0.766], [-2.168, 2.168, 0.766], [2.168, 2.168, 0.766], [-2.168, 4.336, 2.3], [2.168, 4.336, 2.3], [0.0, 0.0, 3.833], [0.0, 4.336, 3.833], [0.0, 2.168, 5.366], [0.0, 6.504, 5.366], [-2.182, 2.156, 6.911], [2.186, 2.2, 6.882], [-1.994, 4.419, 8.487], [2.124, 4.248, 8.673], [-0.046, 1.991, 9.302], [0.229, 6.76, 9.58], [-1.765, 5.379, 11.369], [1.432, 3.864, 11.988], [-1.799, 2.677, 12.09], [0.381, 0.746, 12.588], [-0.101, 6.914, 13.107], [-1.587, 4.696, 14.749], [2.801, 5.165, 14.97], [0.876, 2.715, 15.396], [0.376, 7.025, 15.718], [0.574, 0.611, 17.344], [0.518, 4.75, 17.292], [-1.69, 2.687, 18.155], [2.729, 2.681, 18.118], [0.513, 0.54, 20.581], [0.51, 4.803, 20.561], [-1.686, 2.663, 21.366], [2.724, 2.659, 21.337]]}}], "notes_on_the_results": {"notes": ["at electron barriers under 0.20 eV the Fermi level is inside r²SCAN's own conduction band, whose electrons may hold the barrier up", "in its cell the two crystals have mixed, so the interface isn't abrupt: the barrier there is that of the mixed layer found, and not of the contact's own crystal and face, and the interface energy includes the heat of that reaction, as far as this thin cell and short search let it go", "the search could add or remove atoms at the chemical potentials given, as if from a reservoir, and the interface energy includes what that gained; had the two crystals been their only source, with pure elements left over, the same cells would give −0.91 J/m², or less if those elements reacted in turn", "the calculated gap is 0.2 to 0.4 eV narrower than the measured one"]}, "run_times": ["structure search with the learned potential PET-MAD, 2 runs (53 to 105 atoms): 301 to 462 s each on 16 vCPUs (AMD EPYC).", "r²SCAN relaxation in our DFT code (53 atoms): 43 s on 16 vCPUs (AMD EPYC).", "r²SCAN single point in our DFT code (53 atoms): 95 s on 16 vCPUs (AMD EPYC)."]}